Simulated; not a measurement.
{"formula": "Gd2ZnGa3", "space_group": "Cm", "property": "magnetic ground state among collinear orders", "method": {"name": "r²SCAN", "program": "dft", "known_error": "On compounds whose moments are Gd's in our tests, it told rightly whether a magnet has a net moment or is an antiferromagnet in 74 of 88, and gave a net moment to 14 of the 68 antiferromagnets. Its competing phases and elements may have used any of our builds. Put on one zero, their energies agreed within 0.13 meV per atom in nine of ten, but about one magnetic run in fifty ended in another state."}, "notes": ["The moments are spins alone, and a site's is that within a sphere whose radius is about 0.4 of its atom's shortest bond.", "A label such as Gd1 counts that element's sites, in the structure's order.", "The polarisation is averaged over about 0.1 eV.", "r²SCAN can choose the wrong magnetic order in a metal."], "caution": "Some of these results are doubtful; see the notes after them.", "values": {"magnetic_order": "ferromagnetic", "kind_of_order_is_decided_in_this_method": true, "net_moment_μB_per_formula_unit": 15.26, "magnetisation_T": 1.47, "site_moments_μB": {"Gd1": 7.26, "Gd2": 7.26}, "spin_polarisation_at_fermi_level_percent": 30, "list_of_orders": [{"order": "parallel spins", "energy_meV_per_magnetic_atom": 0}, {"order": "spins opposed in none of the Gd1–Gd2 pairs at 3.68 Å, all at 3.69 Å and none at 3.86 Å", "energy_meV_per_magnetic_atom": 58}, {"order": "spins opposed in all of the Gd1–Gd2 pairs at 3.68 Å, none at 3.69 Å and none at 3.86 Å", "energy_meV_per_magnetic_atom": 58}, {"order": "spins opposed in none of the Gd1–Gd2 pairs at 3.68 Å, none at 3.69 Å and half at 3.86 Å", "energy_meV_per_magnetic_atom": 72}]}, "structure": {"cell": {"a": 10.523, "b": 4.371, "c": 7.265, "beta": 133.5}, "sites": [["Gd", "2a", 0, 0, 0], ["Gd", "2a", 0.0827, 0, 0.5836], ["Zn", "2a", 0.3746, 0, 0.1801], ["Ga", "2a", 0.3792, 0, 0.5795], ["Ga", "2a", 0.6998, 0, 0.4039], ["Ga", "2a", 0.7066, 0, 1.0049]], "relaxed_in": "r²SCAN", "starting_structure": "a calculated one, made by putting other elements into a structure from the Materials Project or the Crystallography Open Database and relaxing it with the learned potential PET-OMat"}, "ground_state": {"method": "r²SCAN", "program": "dft", "energy_above_hull_meV_per_atom": 16}, "notes_on_the_results": {"notes": ["By their coarse meshes of k-points, the list's energies can be several meV off.", "This is the lowest state found from 12 collinear starts. The list's distances and energies, per Gd, are from rougher runs with fewer k-points, on the structure relaxed from parallel spins. With the two compared states relaxed and with the full k-points, the best other state (spins opposed in all of the pairs at 3.68 Å, none at 3.69 Å and none at 3.86 Å) lies 51 meV per Gd higher. The list leaves out further states, from +93 up."]}}